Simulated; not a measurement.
{"formula": "Sr2Cu4InSn3", "space_group": "P-4m2", "property": "relaxed structure and formation energy", "method": {"name": "r²SCAN", "program": "dft", "known_error": "On alloys and other crystals with few anions or none in our tests, it missed measured formation enthalpies by 0.05 eV per atom and volumes by 1.5% on average. Its competing phases and elements may have used any of our builds. Put on one zero, their energies agreed within 0.13 meV per atom in nine of ten, but about one magnetic run in fifty ended in another state."}, "notes": ["A learned potential took the relaxation's first steps, and DFT finished it. No distortion of lower symmetry was looked for, except any that an order of spins or orbitals brings, so the crystal may be unstable against one.", "The values with spin–orbit coupling rest on a further run, with no atom moved. All the others leave it out.", "The hull is built from a list of measured and predicted phases of these elements, in the same method. Most of those were relaxed by a learned potential and then loosely by DFT, which in a few left the potential's cell as it was.", "In our tests the cohesive energies of 22 transition metals missed by 0.4 eV per atom on average, and a compound carries its elements' errors in proportion.", "The states at the Fermi level are averaged over about 0.1 eV.", "A label such as Cu1 counts that element's sites, in the structure's order.", "The formation energy is relative to fcc Sr (ferromagnetic in r²SCAN, unlike the real metal; the moments lower that metal by about 8 meV per Sr atom), fcc Cu, tetragonal In and grey Sn.", "Our list of phases has no other structure of this formula, so none was compared.", "r²SCAN puts grey tin, the reference for Sn, about 0.1 eV per atom too far below white tin, the metal (against the real difference in Mehl et al., arXiv:2010.07168). So a metal's formation energy can be about 0.1 eV too high for each Sn atom, as our fit to measured intermetallics also finds, with a wide scatter. That changes its energy above the hull only where elemental Sn is a competing phase."], "structure": {"cell": {"a": 4.507, "c": 10.833}, "sites": [["Sr", "2g", 0, 0.5, 0.2402], ["Cu", "1a", 0, 0, 0], ["Cu", "1b", 0.5, 0.5, 0], ["Cu", "2g", 0, 0.5, 0.6356], ["In", "1c", 0.5, 0.5, 0.5], ["Sn", "1d", 0, 0, 0.5], ["Sn", "2g", 0, 0.5, 0.8758]], "relaxed_in": "r²SCAN", "before_relaxation": {"source": "a calculated one from the Alexandria database", "space_group": "P-4m2", "cell": {"a": 4.59, "c": 10.76}, "sites": [["Sr", "2g", 0, 0.5, 0.2394], ["Cu", "1a", 0, 0, 0], ["Cu", "1b", 0.5, 0.5, 0], ["Cu", "2g", 0, 0.5, 0.6352], ["In", "1c", 0.5, 0.5, 0.5], ["Sn", "1d", 0, 0, 0.5], ["Sn", "2g", 0, 0.5, 0.8772]]}}, "values": {"formation_energy_eV_per_atom": -0.349, "energy_above_hull_meV_per_atom": 28, "cohesive_energy_eV_per_atom": 3.48, "band_gap_eV": 0.0, "states_at_fermi_level_per_eV_per_atom": 0.4, "unenhanced_sommerfeld_coefficient_mJ_per_K2_per_mol_of_atoms": 0.95, "density_g_per_cm3": 6.79, "volume_Å3_per_atom": 22.0, "magnetic_order": "none", "formation_energy_with_spin_orbit_eV_per_atom": -0.35, "band_gap_with_spin_orbit_eV": 0.0, "states_at_fermi_level_with_spin_orbit_per_eV_per_atom": 0.4, "dimensions_of_bonding": 3, "is_polar": false, "nearest_neighbours_Å": {"Cu–Sn": 2.6, "Cu–In": 2.69, "Sr–Sn": 3.43}, "neighbours": {"Sr": "6 Sn (4 at 3.43 and 2 at 3.61 Å), 8 Cu (4 at 3.44 and 4 at 3.46 Å) and 2 In at 3.61 Å [1 more Sn at 3.95 Å]", "Cu1 and Cu2": "4 Sn at 2.62 Å, 4 Cu at 3.19 Å and 4 Sr at 3.44 Å", "Cu3": "3 Sn (1 at 2.60 and 2 at 2.69 Å), 2 In at 2.69 Å and 4 Sr at 3.46 Å", "In": "4 Cu at 2.69 Å, 4 Sn at 3.19 Å and 4 Sr at 3.61 Å [distorted cuboctahedron]", "Sn1": "4 Cu at 2.69 Å, 4 In at 3.19 Å and 4 Sr at 3.61 Å [distorted cuboctahedron]", "Sn2": "5 Cu (1 at 2.60 and 4 at 2.62 Å) and 4 Sr at 3.43 Å [1 more Sr at 3.95 Å]"}, "lowest_mixture_of_other_formulas": [{"formula": "SrCu2Sn2", "space_group": "C2/m", "share_of_atoms": 0.5, "formation_energy_eV_per_atom": -0.374, "structure_is_from": "the Materials Project"}, {"formula": "SrInSn", "space_group": "P6_3/mmc", "share_of_atoms": 0.3, "formation_energy_eV_per_atom": -0.633, "structure_is_by_analogy": true}, {"formula": "Cu", "share_of_atoms": 0.2}], "energy_above_that_mixture_meV_per_atom": 28}, "notes_on_the_results": {"notes": ["No lower state came from starting with parallel or opposed spins."]}, "run_times": {"relaxation_and_ground_state": ["The learned potential PET-MAD, first guess at the structure, which DFT may not use (10 atoms): 13 s on 4 vCPUs (AMD EPYC).", "r²SCAN single point, 11 runs: from 11 s (10 atoms, 144 k-points, spin-polarised, light settings) to 33 s (20 atoms, 72 k-points, spin-polarised, light settings) on 4 vCPUs (AMD EPYC), summing to 3.4 min.", "r²SCAN single point (20 atoms, 72 k-points, spin-polarised, light settings): 19 s on 16 vCPUs (AMD EPYC).", "r²SCAN relaxation, 2 runs (10 atoms): 8 s (192 k-points, 5 steps) and 15 s (384 k-points, 4 steps) on 16 vCPUs (AMD EPYC).", "r²SCAN single point with band energies (10 atoms, 196 k-points, bands at 121 k-points): 15 s on 16 vCPUs (AMD EPYC).", "r²SCAN single point with density of states (10 atoms, 147 k-points, 1,176-point k-mesh for the density of states): 18 s on 16 vCPUs (AMD EPYC).", "r²SCAN+SOC single point with density of states (10 atoms, 147 k-points, 1,176-point k-mesh for the density of states): 35 s on 16 vCPUs (Intel Xeon).", "Together these used 44 vCPU-minutes."]}}